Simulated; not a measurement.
{"material": "amorphous As₃₆S₃₃Se₃₁", "nominal_atomic_percent": {"As": 36.0, "S": 33.0, "Se": 31.0}, "how_its_cells_were_made": "A learned potential (a NEP) cooled 6 melts of about 100 atoms (starting temperature 1200 K) at 0.7 K/ps, under 0.3 GPa, and another, PET-MAD, annealed them. VASP, in r²SCAN+rVV10 without spin, then relaxed each glass's atoms and volume at 0 K. The melts were cooled under a load, which was chosen to bring six trial glasses near their measured densities. So fast a quench leaves more disorder than a real glass has, and the composition may really crystallise or unmix.", "cell": "Number 5 of 6. One cell's values scatter about the glass's.", "atoms_in_the_cell": {"As": 36, "S": 33, "Se": 31}, "structure": {"method": "A learned potential's quench, last relaxed in r²SCAN+rVV10 by our DFT code.", "cubic_cell_side_angstrom": 14.037, "positions_angstrom": {"As": [[4.81, 8.98, 10.99], [0.12, 1.8, 2.28], [8.3, 3.18, 8.35], [1.28, 2.9, 11.28], [0.82, 6.09, 9.73], [10.23, 7.51, 10.21], [10.21, 2.18, 12.82], [0.37, 5.66, 2.3], [13.72, 12.84, 8.0], [1.91, 4.05, 7.32], [6.79, 10.75, 7.81], [9.25, 10.78, 10.55], [9.97, 5.94, 6.53], [7.9, 9.61, 1.96], [8.43, 1.29, 1.34], [6.14, 2.82, 3.38], [10.32, 11.61, 1.12], [13.44, 2.74, 5.24], [10.63, 0.48, 8.4], [4.8, 2.83, 8.78], [13.32, 13.85, 11.26], [6.89, 7.18, 13.62], [13.95, 10.52, 10.72], [2.63, 10.82, 3.71], [3.54, 9.91, 0.46], [4.45, 5.16, 5.46], [3.58, 0.56, 2.09], [11.05, 9.26, 7.27], [7.45, 13.81, 9.78], [4.67, 1.89, 11.97], [4.13, 5.84, 11.68], [11.26, 4.91, 3.2], [0.26, 9.88, 6.03], [13.71, 10.02, 1.71], [8.0, 12.42, 3.19], [5.19, 13.04, 5.08]], "S": [[1.28, 2.78, 3.95], [5.87, 3.46, 10.69], [1.43, 8.95, 4.34], [0.08, 8.61, 13.99], [12.42, 11.58, 9.38], [11.01, 8.13, 12.26], [8.9, 13.02, 8.22], [9.2, 8.0, 7.09], [5.67, 7.59, 7.19], [3.12, 13.72, 0.02], [0.98, 12.32, 11.65], [4.72, 12.8, 2.82], [1.28, 8.71, 7.76], [9.17, 4.8, 11.63], [2.97, 7.83, 11.66], [7.98, 1.87, 13.21], [2.26, 5.68, 5.74], [2.81, 5.05, 9.17], [13.96, 0.68, 9.28], [10.19, 9.47, 1.86], [4.33, 9.44, 2.44], [8.2, 3.3, 2.47], [6.55, 1.93, 7.59], [12.62, 4.86, 5.01], [7.49, 9.62, 9.67], [12.29, 1.71, 3.62], [10.28, 4.42, 13.32], [1.59, 11.29, 1.68], [13.91, 1.58, 12.53], [2.93, 3.05, 12.85], [10.7, 1.35, 0.82], [5.41, 7.2, 5.19], [10.53, 5.25, 10.15]], "Se": [[2.12, 13.59, 6.33], [5.04, 5.72, 13.94], [4.55, 12.09, 13.67], [3.72, 0.96, 9.94], [5.98, 6.92, 10.52], [10.39, 12.76, 3.29], [5.58, 12.54, 8.86], [0.3, 5.03, 11.83], [12.33, 6.77, 2.05], [5.88, 9.42, 13.24], [1.76, 10.37, 9.14], [13.83, 3.76, 0.88], [3.92, 0.96, 5.66], [0.97, 12.93, 4.41], [12.23, 7.94, 8.99], [7.38, 7.28, 1.96], [4.7, 9.53, 7.63], [9.64, 6.42, 4.21], [4.69, 4.76, 3.1], [8.22, 12.57, 11.74], [5.43, 1.89, 1.28], [9.31, 9.51, 12.62], [12.39, 8.52, 5.42], [11.87, 13.52, 6.61], [7.44, 13.97, 4.92], [12.57, 11.65, 0.32], [13.76, 4.66, 8.1], [7.65, 10.26, 4.28], [7.77, 4.93, 6.81], [9.92, 2.19, 6.86], [1.56, 7.23, 0.83]]}}, "density": {"method": "The volume that VASP's r²SCAN+rVV10 gave after the learned potential's quench.", "known_error": "It was about 4% under the measured density in 32 chalcogenide glasses and films.", "g_per_cm3": 3.72}, "thermal_conductivity": {"method": "Calculated by the harmonic theory of Allen and Feldman, in r²SCAN+rVV10 without spin, by our plane-wave PAW DFT code. That relaxed the cell's atoms again at its volume, to 0.003 eV/Å, and found its force constants by perturbation theory, at 300 eV and Γ. They were interpolated to 4×4×4 wavevectors, with the long-ranged forces of the Born charges. A mode's diffusivity sums its couplings to the others by the heat flux, and we gave that sum's delta function a Gaussian's standard deviation of 0.47 meV, which is four spacings of the lower half of the modes. The modes have Bose–Einstein statistics, and the structure is frozen at every temperature. Anharmonicity, the long free paths of sound waves, any electrons' heat and a film's interfaces are left out.", "known_error": "It usually reads low, and it failed its check on changes. For about 35 chalcogenide glasses and films at room temperature, it gave a median of about 0.75 of the measured value, and 0.6 to 1.15 for eight in ten. Most bulk selenides read about 0.7, as did Ge₂Sb₂Te₅, the best-measured film, while one laboratory's films and two Te-rich glasses mostly read high. It followed the changes among bulk Ge–Ga–Se glasses, but among like tellurides it did worse than assuming none. Other temperatures are unchecked, and many such glasses soften or crystallise below 600 K.", "at_300_k_w_per_m_k": 0.144, "along_x_y_and_z_at_300_k_w_per_m_k": [0.142, 0.15, 0.139], "by_temperature_w_per_m_k": {"100 K": 0.128, "150 K": 0.137, "200 K": 0.141, "250 K": 0.143, "300 K": 0.144, "400 K": 0.145, "500 K": 0.146, "600 K": 0.146}}, "dielectric_response": {"method": "Perturbation theory in r²SCAN+rVV10 by our DFT code, on one shifted k-point, with the ions' part from the harmonic modes at Γ. One soft mode can dominate that part in a cell.", "known_error": "These weren't checked against measurements, and defect levels in a quenched cell's gap can inflate them. In 99 chalcogenide cells the electronic constant was a median 6% above that of a method in VASP, and the static one 9%.", "electronic_dielectric_constant": 6.94, "static_dielectric_constant": 9.86, "mean_born_charges_e": {"As": 1.85, "S": -1.18, "Se": -0.89}}, "run_times": ["r²SCAN+rVV10 relaxation, perturbation theory with a field and Allen–Feldman sums in our DFT code (100 atoms): 1,079 s on 16 vCPUs (Intel Xeon)."]}